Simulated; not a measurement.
{"formula": "Cs2Au2SnS4", "space_group": "Fddd", "property": "lattice thermal conductivity", "of": {"temperature_K": 600}, "method": {"name": "the phonons' Boltzmann equation with three-phonon, four-phonon and isotope scattering, and wave-like tunnelling between branches, on forces from r²SCAN+rVV10", "program": "The DFT code, phono3py 4.13 and FourPhonon 1.3, with our own scripts for the force constants", "known_error": "In our tests near 300 K, some in PBEsol, crystals that were too anharmonic for this method or had imaginary modes came out at 0.3 to 4 times the measured value."}, "notes": ["Wavevectors q are in the reciprocal axes of the conventional cell.", "The values leave out spin–orbit coupling.", "The remaining notes are on the crystal's structure and ground state.", "The gap in r²SCAN+rVV10 is typically 20 to 30% too narrow, by our tests.", "With spin–orbit coupling a gap in r²SCAN+rVV10 is usually too narrow, so it needn't be nearer the real one than the gap without."], "caution": "Some of these results are doubtful; see the notes after them.", "values": {"conductivity_W_per_m_K": null}, "structure": {"origin_choice": 2, "cell": {"a": 6.146, "b": 14.191, "c": 24.404}, "sites": [["Cs", "16g", 0.125, 0.125, 0.3075], ["Au", "16g", 0.125, 0.125, 0.5605], ["Sn", "8a", 0.125, 0.125, 0.125], ["S", "32h", 0.0851, 0.2719, 0.4344]], "relaxed_in": "r²SCAN+rVV10", "starting_structure": "a measured one from the Crystallography Open Database"}, "ground_state": {"method": "r²SCAN+rVV10", "program": "dft", "energy_above_hull_meV_per_atom": 0, "magnetic_order": "none"}, "notes_on_the_results": {"notes": ["The conductivity isn't settled, since in displacements as large as thermal motion's at 600 K the cubic forces are 30.9% of the harmonic ones, and we trust force constants of the lattice at rest only up to 30%. Its phonons' widths are on average 6.3% of their frequencies. The fitted force constants give no imaginary phonon.", "The solution itself came to 0.39 W/(m K), as a mean over directions. That and the figures below may be far off, and count as no values. In our tests, crystals that were too anharmonic mostly came out at 0.4 to 0.9 times their measured conductivities, but CuI at 4 times. The force constants were fitted to the forces in 78 randomly displaced supercells, with Born charges found by perturbation theory with r²SCAN.", "By direction, the solution came to 0.62 W/(m K) along a, 0.31 along b and 0.25 along c.", "The heat capacity is 1.38 MJ/(m³ K). In displacements as large as classical thermal motion's, the cubic forces are 31% of the harmonic ones. The strongest bonds set that figure, which says little of a loosely held atom. Over all the modes, most of which carry little heat, the phonons' widths are on average 6.3% of their frequencies, and would be 3.6% without four-phonon scattering. Four-phonon collisions make 21% of the scattering of those that carry the heat.", "Half of the heat is carried by phonons below 24 cm⁻¹, and nine tenths below 81, in a spectrum that reaches 349 and whose widest gap runs from 173 to 302. Half is carried by free paths of over 5.5 nm, in modes that hold 1.4% of the heat capacity. Half is carried by phonons that are faster than 1.1 km/s, and half by those that live longer than 4.4 ps. These medians follow whichever modes still carry the heat, so more scattering can raise them. Those figures are of the mean over directions. In the worst one, half of the heat is carried by modes that hold 0.08% of the heat capacity, and the carriers' velocities have a median component that way of 0.96 km/s, and their lifetimes a median of 15 ps. In the best, those are 2.6%, 0.91 km/s and 3.2 ps.", "By frequency, in steps of 20 cm⁻¹ from zero, the shares of the heat are 44, 30, 11, 6, 4 and 2%, with 4% above 120. By branch, counted from the lowest at each wavevector, the first 6 carry 24, 17, 17, 6, 6 and 3%, and the other 48 together 27%.", "These are the 8 modes with the largest shares of the heat on this mesh of 324 wavevectors, each with its number of equivalent wavevectors, its frequency, speed and lifetime, and their joint share: branch 3 at q = (0, 0, 1/3), ×2, 10 cm⁻¹, 2.2 km/s, 30 ps, 3.0%; branch 1 at q = (1/9, 1/3, 1/3), ×8, 13 cm⁻¹, 1.1 km/s, 22 ps, 2.9%; branch 1 at q = (0, 0, 1/3), ×2, 5 cm⁻¹, 0.96 km/s, 150 ps, 2.8%; branch 2 at q = (0, 0, 1/3), ×2, 5 cm⁻¹, 1.0 km/s, 120 ps, 2.5%; branch 3 at q = (1/9, 0, 1/3), ×4, 18 cm⁻¹, 2.2 km/s, 9.0 ps, 2.2%; branch 2 at q = (1/9, 1/3, 0), ×4, 12 cm⁻¹, 1.2 km/s, 26 ps, 2.1%; branch 3 at q = (1/9, 0, 0), ×2, 17 cm⁻¹, 2.7 km/s, 9.1 ps, 2.0%; branch 3 at q = (0, 1/3, 1/3), ×4, 19 cm⁻¹, 1.9 km/s, 8.3 ps, 1.9%. The modes nearest Γ also stand for the longer waves that the mesh misses, so their shares, and those of the lowest frequencies, depend on the mesh. The four-phonon rates are sampled at random, so the lifetime and share of a mode that is scattered mostly that way can be far off.", "It would be 26% higher without four-phonon scattering, the same with one isotope of each element, and 1% higher by relaxation times. Tunnelling between modes gives 30% of it, or 0.12 W/(m K), which is left out of the shares of the heat above. Our own correction for the longest sound waves, which phono3py's mesh samples poorly, gives 8% of the conductivity. In grains of 100 nm, whose walls scatter every phonon, it is 0.36 W/(m K), or 92% as much. That includes 0.12 W/(m K) of tunnelling, which was calculated again with the walls' scattering added to the modes' widths. Of the heat in those grains, tunnelling aside, half is carried below 26 cm⁻¹ and nine tenths below 86, and the lowest three branches carry 53%. With tunnelling, the conductivity within such a grain is 0.59 W/(m K) along a, 0.29 along b and 0.21 along c. Tunnelling isn't calculated again for the mean values without four-phonon scattering and with one isotope of each element, but is held at 0.12 W/(m K).", "By the fitted force constants, the lowest optical mode at Γ is 23 cm⁻¹, moving the atoms mostly along b, with 52% of its kinetic energy on Au, 21% on Cs, 14% on S and 14% on Sn; and the lowest mode of the waves that double the cell, at the zone-boundary point q = (0, 0, 1), is 11 cm⁻¹, with 45% of its kinetic energy on Au, 29% on Cs, 14% on S and 13% on Sn. Under 40 cm⁻¹ the fit can be off by tens of cm⁻¹, and can hide a weak instability. A mode can be low because its atoms are heavy, so these shares needn't show which atom is held most loosely.", "At 600 K its phonons are strongly damped. Heat then also shifts their frequencies, which is left out, and can change the value by a third or more.", "A separate calculation of its harmonic spectrum, by frozen waves, found no imaginary mode at its own wavevectors."]}, "run_times": {"this_property": ["Drawing of randomly displaced supercells: 2 s on 4 vCPUs (AMD EPYC).", "r²SCAN+rVV10 single point, 82 runs: from 12 s (54 atoms, 6 k-points) to 69 s (90 atoms, 12 k-points) on 16 vCPUs, summing to 36 min.", "r²SCAN DFPT permittivity and Born charges with their ground state (18 atoms, 45 k-points, further k-points of its own for the field's response): 36 s on 16 vCPUs (AMD EPYC).", "phono3py and FourPhonon, phonon Boltzmann transport with three-phonon scattering and randomly sampled four-phonon processes, after a fit of force constants to given forces (18 atoms, 324 three-phonon q-points): 3.8 min on 16 vCPUs (AMD EPYC).", "Together these used 11 vCPU-hours."]}}